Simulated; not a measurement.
{"formula": "Co2TiGe", "space_group": "Fm-3m", "property": "phonon-limited electrical resistivity", "method": {"name": "Harmonic phonons and their coupling to each spin's electrons by linear response in PBEsol, without spin–orbit coupling, and then the Boltzmann equation with the spins held in the ground state's order, whose result our own script scales to the converged plasma energies", "program": "dft", "known_error": "It leaves out magnons and disorder of the spins, and in our tests it gave 0.24 to 0.79 times the measured resistivities of seven magnets that are ordered at 300 K, and Fe's current a polarisation of 21%, against 77% measured in a film (arXiv:2412.20531)."}, "notes": ["The mesh of phonons stands for a supercell 12 Å wide.", "The current is shared between the spins by Ziman's formula, as if only phonons scattered, and no collision flipped a spin.", "Magnons and disorder of the spins are left out. They add to the resistivity and mix the two spins' currents, the more so the nearer the ordering temperature is, which isn't calculated here.", "A magnet's phonons are interpolated plainly, with no correction from the mesh for the Fermi surface, which can put λ a fifth or more off.", "These numbers are for spins that are held in order, which can itself make directions differ. If the real crystal orders only below 300 K, or not at all, then at 300 K its current isn't polarised, and any disordered moments may scatter more than the phonons do.", "It's in PBEsol since we don't run r²SCAN's linear response on magnets.", "The remaining notes are on the crystal's structure and ground state.", "r²SCAN can give a metal moments that are too large, or that the real one lacks, and can choose the wrong order."], "caution": "Some of these results are doubtful; see the notes after them.", "values": {"resistivity_300K_microohm_cm": 42, "current_weighted_mean_free_path_300K_nm": 6.3, "currents_spin_polarisation_towards_the_majority_percent": 100, "carriers_by_spin": {"majority": {"plasma_energy_eV": 2.7, "states_at_fermi_level_per_eV_per_atom": 0.24, "electron_phonon_coupling_lambda": 0.26, "transport_electron_phonon_coupling": 0.28}, "minority": {"has_next_to_no_states_at_fermi_level": true}}}, "structure": {"cell": {"a": 5.804}, "sites": [["Co", "8c", 0.25, 0.25, 0.25], ["Ti", "4a", 0, 0, 0], ["Ge", "4b", 0.5, 0.5, 0.5]], "relaxed_in": "r²SCAN", "starting_structure": "a calculated one from the Materials Project"}, "measured": ["The measured Curie temperature is 380 K, by SQUID magnetometry, on a polycrystal (Barth et al., arXiv:0907.3562, 2009)."], "ground_state": {"method": "r²SCAN", "program": "dft", "energy_above_hull_meV_per_atom": 0, "magnetic_order": "ferromagnetic"}, "notes_on_the_results": {"notes": ["The values aren't for the structure given, but for the one to which it relaxes again in PBEsol, where its volume is 2.0% smaller. The moments within its atoms' spheres are 22% below the ground state's, and its net moment is 1.98 μB per formula unit, against the ground state's 2.00.", "Any mean free path isn't scaled to the converged plasma energies, and its convergence wasn't checked. With an eighth of the points on the mesh for the Fermi surface, the resistivity differs by 22%. For any spin that carries much of the current, the full mesh's density of states is within 3% of the converged one. The phonons' own mesh wasn't refined. The phonons were calculated directly at none of the wavevectors that would double the primitive cell, so an instability there could be missed."]}, "run_times": {"this_property": ["PBEsol single point (4 atoms, 6×6×6 k-mesh, spin-polarised): 6 s on 4 vCPUs (AMD EPYC).", "PBEsol relaxation, 2 runs (4 atoms, spin-polarised): 10 s (9×9×9 k-mesh, 5 steps) and 18 s (16×16×16 k-mesh, 4 steps) on 4 vCPUs (AMD EPYC).", "PBEsol DFPT electron–phonon coupling with its ground state and Boltzmann resistivity (4 atoms, 9×9×9 k-mesh, 3×3×3 q-mesh, 24×24×24 fine k- and q-mesh, spin-polarised): 6.2 min on 16 vCPUs (AMD EPYC).", "Together these used 1.7 vCPU-hours."]}}